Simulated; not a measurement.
{"formula": "InGeAsS", "space_group": "P3m1", "property": "Raman spectrum", "method": {"name": "harmonic modes at Γ, from force constants by displacements in r²SCAN+rVV10, and Born charges and Raman tensors by perturbation theory in r²SCAN, with Placzek's formula for a powder's areas at 532 nm and 300 K, off resonance", "program": "The DFT code, with our own scripts for the modes, their symmetries and their areas", "known_error": "In our tests on 40 insulators, half of 110 measured Raman lines were met within 1.4%, and nine in ten within 7%; the line of largest area was the one that is measured strongest in 8 of 10 crystals (whose spectra we took from memory), and no efficiency was set against a measured one."}, "notes": ["Strongest means of largest area. Widths aren't calculated, and a narrow line may stand taller.", "Only a few kinds of bond are examined in naming a mode's motion, so it may also stretch others.", "Polar modes are given at their transverse frequencies, with only the Raman area that is scattered within about 15 cm⁻¹ of those. Their longitudinal and oblique waves scatter at other frequencies, and are left out of the lines, the total and the shares.", "Stability away from Γ wasn't calculated."], "caution": "Some of these results are doubtful; see the notes after them.", "structure": {"cell": {"a": 3.823, "c": 7.975}, "sites": [["In", "1a", 0, 0, 0], ["Ge", "1a", 0, 0, 0.329], ["As", "1b", "1/3", "2/3", 0.468], ["S", "1c", "2/3", "1/3", 0.8502]], "relaxed_in": "r²SCAN+rVV10", "starting_structure": "a calculated one from the Alexandria database"}, "values": {"lines_allowed_by_symmetry": 6, "strongest_line_cm-1": 141, "strongest_line_percent_of_area": 46, "strongest_line_efficiency_1e-9_per_cm_per_sr": 12000, "total_efficiency_1e-9_per_cm_per_sr": 25000, "lines": [{"frequency_cm-1": 50, "symmetry": "E", "area_percent_of_strongest": 60, "kinetic_energy_and_motion": "In 41%, As 25%, Ge 25%"}, {"frequency_cm-1": 141, "symmetry": "A1", "area_percent_of_strongest": 100, "kinetic_energy_and_motion": "As 40%, In 32%, S 16%"}, {"frequency_cm-1": 256, "symmetry": "E", "area_percent_of_strongest": 32, "kinetic_energy_and_motion": "As 45%, Ge 45%; stretches Ge–As"}, {"frequency_cm-1": 260, "symmetry": "E", "area_percent_of_strongest": 4, "kinetic_energy_and_motion": "S 72%, In 18%; stretches In–S"}, {"frequency_cm-1": 270, "symmetry": "A1", "area_percent_of_strongest": 14, "kinetic_energy_and_motion": "S 45%, Ge 27%, As 19%"}, {"frequency_cm-1": 298, "symmetry": "A1", "area_percent_of_strongest": 9, "kinetic_energy_and_motion": "Ge 37%, S 28%, In 20%"}], "optical_modes_by_where_symmetry_allows_them": {"Raman and infrared": "3A1 + 3E"}, "mean_electronic_permittivity": 9.13}, "ground_state": {"method": "r²SCAN+rVV10", "program": "dft", "energy_above_hull_meV_per_atom": 56, "magnetic_order": "none"}, "notes_on_the_results": {"notes": ["In the vibration at 141 cm⁻¹, with the largest move of an atom taken as 0.1 Å, the first-order changes of length include +0.02 Å for Ge–As (2.47 Å long) and +0.13 Å for In–Ge (2.62 Å long).", "With a least direct gap of only 0.91 eV in r²SCAN+rVV10, the Raman strengths are rough, and in our test a gap of 1.2 eV gave ZnO the wrong strongest line. They grow fast as a gap narrows, so any error in the gap shows in them, and a laser of 2.33 eV that is near the real gap, or above it, gives other strengths, by resonance.", "The remaining notes are on the crystal's structure and ground state.", "At its size, the gap in r²SCAN+rVV10 is typically 20 to 40% too narrow, by our tests, and can be under half the real one."]}, "run_times": {"this_property": ["r²SCAN+rVV10 finite-difference Γ-point phonons with their ground state (4 atoms, 243 k-points): 17 s on 16 vCPUs (Intel Xeon).", "r²SCAN DFPT permittivity and Born charges with their ground state (4 atoms, 243 k-points, 486-point k-mesh for the density and further k-points of its own for the field's response): 93 s on 4 vCPUs (AMD EPYC).", "r²SCAN DFPT Raman tensors and χ⁽²⁾ with their ground state (4 atoms, 108 k-points, 605-point k-mesh for the density and further k-points of its own for the field's response): 2.2 min on 16 vCPUs (Intel Xeon).", "Together these used 46 vCPU-minutes."]}}